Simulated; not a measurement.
{"formula": "SrRu2B2", "space_group": "I4/mmm", "property": "Bader charges", "method": {"name": "r²SCAN, with Bader's analysis of the density", "program": "our DFT code", "known_error": "In our tests on over 100 crystals, our DFT code's and VASP's mean charges of an element differed by 0.01 e in the median, and by about 0.3 e at most, in perchlorates, where our DFT code's match a calculation with all the electrons."}, "notes": ["A Bader charge is not an oxidation state: in a salt it's usually smaller, and in an alloy it also counts how the atoms share the space.", "Our own script averages the atoms' charges, and gives any maximum of the density on a bond between two like atoms of a non-metal or metalloid to those atoms.", "Electrons between the atoms, as in an electride, count as an atom's unless the density has a maximum there."], "structure": {"cell": {"a": 4.007, "c": 10.434}, "sites": [["Sr", "2a", 0, 0, 0], ["Ru", "4d", 0, 0.5, 0.25], ["B", "4e", 0, 0, 0.3068]], "relaxed_in": "r²SCAN", "starting_structure": "a calculated one, made by putting other elements into a structure from the Materials Project or the Crystallography Open Database and relaxing it with the learned potential PET-OMat"}, "values": {"mean_charges_e": {"Sr": 1.43, "Ru": -0.4, "B": -0.32}, "mean_basin_volumes_Å3": {"Sr": 19.5, "Ru": 19.6, "B": 12.6}}, "ground_state": {"method": "r²SCAN", "program": "our DFT code", "energy_above_hull_meV_per_atom": 0, "magnetic_order": "none"}, "run_times": {"this_property": ["Our DFT code, r²SCAN single point with Bader charges (5 atoms, 1,125 k-points): 15 s on 4 vCPUs (AMD EPYC)."]}}